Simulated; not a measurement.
{"formula": "Zn2SnF6", "space_group": "P-31m", "property": "Seebeck coefficient against doping and temperature", "of": {"carriers": "electrons"}, "method": {"name": "Boltzmann equation at a constant relaxation time, on HSE06's bands with spin–orbit coupling, as our own script fitted them to its levels and r²SCAN's", "program": "The DFT code and BoltzTraP2 26.3.1", "known_error": "In our only tests with gaps over 1 eV in r²SCAN, on three oxides and TiCoSb, whose gaps reach 2.2 eV, it fell short of all 14 measured coefficients, typically by a third."}, "notes": ["BoltzTraP2 interpolated the bands from 98 k-points that symmetry leaves distinct, and misses further points near the edges by about 1 meV.", "Each mass is that of one parabolic band with as many electrons and the same conductivity or Seebeck coefficient.", "The values without an axis are for grains of all orientations side by side.", "While one sign of carrier conducts, the coefficient depends on how the relaxation time changes with energy, and not on its length. The second set of values has scattering in proportion to the density of states, which in doped crystals missed measurements by more, nearly always falling short, and sometimes had the wrong sign.", "Doping only moves the Fermi level in the static crystal's bands, which is crude at 10²¹ per cm³. Phonon drag and polarons are left out, and whether the crystal can be so doped or so heated isn't calculated.", "The remaining notes are on the crystal's structure and ground state.", "The gap of a halide in r²SCAN is typically 25 to 35% too narrow, by our tests."], "caution": "Some of these results are doubtful; see the notes after them.", "structure": {"cell": {"a": 5.332, "c": 5.109}, "sites": [["Zn", "2c", "1/3", "2/3", 0], ["Sn", "1b", 0, 0, 0.5], ["F", "6k", 0.3628, 0, 0.2165]], "relaxed_in": "r²SCAN", "starting_structure": "a calculated one from the Alexandria database"}, "values": {"net_doping_per_cm3": [1e+18, 1e+19, 1e+20, 1e+21], "seebeck_coefficient_microvolt_per_K": {"300 K": [-418, -226, -76, null], "600 K": [-509, -313, -136, -62], "900 K": [-566, -370, -186, -88]}, "seebeck_coefficient_with_scattering_by_density_of_states_microvolt_per_K": {"300 K": [-368, -182, -49, null], "600 K": [-459, -264, -95, 30], "900 K": [-509, -313, -130, 15]}, "seebeck_coefficient_by_axis_microvolt_per_K": {"a": {"300 K": [-419, -227, -77, null], "600 K": [-510, -314, -137, -61], "900 K": [-567, -370, -186, -85]}, "c": {"300 K": [-418, -226, -75, null], "600 K": [-508, -312, -135, -65], "900 K": [-565, -368, -185, -95]}}, "conductivity_over_relaxation_time_1e18_per_ohm_m_s": {"300 K": [0.05, 0.49, 4.7, null], "600 K": [0.048, 0.48, 4.6, 35], "900 K": [0.046, 0.45, 4.4, 33]}, "conductivity_over_relaxation_time_by_axis_1e18_per_ohm_m_s": {"a": {"300 K": [0.048, 0.47, 4.5, null], "600 K": [0.046, 0.46, 4.4, 34], "900 K": [0.044, 0.44, 4.3, 32]}, "c": {"300 K": [0.053, 0.53, 5.0, null], "600 K": [0.051, 0.51, 4.9, 37], "900 K": [0.049, 0.48, 4.7, 35]}}, "fermi_level_above_the_conduction_band_bottom_eV": {"300 K": [-0.06, 0.01, 0.13, null], "600 K": [-0.18, -0.05, 0.12, 0.5], "900 K": [-0.31, -0.13, 0.08, 0.46]}, "conductivity_mass_in_electron_masses": {"300 K": [0.57, 0.57, 0.6, null], "600 K": [0.59, 0.59, 0.61, 0.8], "900 K": [0.62, 0.62, 0.64, 0.85]}, "seebeck_mass_in_electron_masses": {"300 K": [0.56, 0.56, 0.57, null], "600 K": [0.56, 0.57, 0.57, 1.1], "900 K": [0.59, 0.59, 0.61, 1.0]}, "highest_power_factor_over_relaxation_time_1e10_W_per_m_K2_s": {"300 K": 3.1, "600 K": 14, "900 K": 26}, "doping_at_that_power_factor_per_cm3": {"300 K": 4e+19, "600 K": 1e+21, "900 K": 1e+21}, "seebeck_coefficient_at_that_power_factor_microvolt_per_K": {"300 K": -131, "600 K": -62, "900 K": -88}, "with_a_coefficient_of_at_least_100_microvolt_per_K": {"highest_power_factor_over_relaxation_time_1e10_W_per_m_K2_s": {"600 K": 8.5, "900 K": 19}, "doping_at_that_power_factor_per_cm3": {"600 K": 1e+20, "900 K": 5e+20}, "seebeck_coefficient_at_that_power_factor_microvolt_per_K": {"600 K": -131, "900 K": -100}}, "gap_of_these_bands_eV": 4.45}, "ground_state": {"method": "r²SCAN", "program": "dft", "energy_above_hull_meV_per_atom": 48, "magnetic_order": "none"}, "notes_on_the_results": {"notes": ["The bands are r²SCAN's, corrected by a fit to HSE06's own levels at 43 k-points. Near the edges the fit misses a point that is left out of it by about 1 meV, on average.", "The bands have a gap of 4.45 eV, against a gap of 3.51 eV in r²SCAN with spin–orbit coupling.", "Within 0.3 eV of their bottom, the conduction bands have minima at A (one valley). Valleys with a barrier of under 15 meV between them count as one.", "A null Seebeck coefficient at one doping is where the Fermi level would lie over 0.5 eV beyond the gap, which wasn't calculated.", "The highest power factor is sought among the dopings of 10¹⁷ to 10²¹ per cm³ that give the coefficient the carriers' own sign, and leave the Fermi level within 0.5 eV of the gap. At 600 and 900 K it is still rising at one of those limits. At 600 and 900 K its coefficient is under 100 μV/K in size, so the carriers' own conduction of heat would leave a poor thermoelectric."]}, "run_times": {"this_property": ["r²SCAN+SOC single point with band energies, 2 runs (9 atoms, 81 k-points): 13 s (bands at 86 k-points) and 15 s (bands at 52 k-points) on 16 vCPUs (Intel Xeon).", "r²SCAN+SOC single point with band energies (9 atoms, 81 k-points, bands at 13 k-points): 17 s on 4 vCPUs (Intel Xeon).", "Gaussian-process model of a hybrid's correction to the bands, 3 runs: 1 s each on 4 vCPUs (AMD EPYC), summing to 3 s.", "HSE06+SOC single point with band energies, 2 runs (9 atoms, 4×4×4 k-mesh, light settings): 93 s (bands at 12 k-points) and 3.0 min (bands at 18 k-points) on 16 vCPUs (Intel Xeon).", "BoltzTraP2, band interpolation and Boltzmann transport (9 atoms, 3 bands, 98 irreducible k-points): 2 s on 4 vCPUs (AMD EPYC).", "BoltzTraP2, band interpolation and search for valleys (9 atoms, 3 bands, 98 irreducible k-points): 1 s on 4 vCPUs (AMD EPYC).", "Together these used 82 vCPU-minutes."]}}